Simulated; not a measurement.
{"formula": "CaPdSn2", "space_group": "Cmcm", "property": "Bader charges", "method": {"name": "r²SCAN, with Bader's analysis of the density", "program": "our DFT code", "known_error": "In our tests on over 100 crystals, our DFT code's and VASP's mean charges of an element differed by 0.01 e in the median, and by about 0.3 e at most, in perchlorates, where our DFT code's match a calculation with all the electrons."}, "notes": ["A Bader charge is not an oxidation state: in a salt it's usually smaller, and in an alloy it also counts how the atoms share the space.", "Our own script averages the atoms' charges, and gives any maximum of the density on a bond between two like atoms of a non-metal or metalloid to those atoms.", "Electrons between the atoms, as in an electride, count as an atom's unless the density has a maximum there.", "The values leave out spin–orbit coupling."], "structure": {"cell": {"a": 4.442, "b": 11.258, "c": 7.437}, "sites": [["Ca", "4c", 0, 0.0695, 0.25], ["Pd", "4c", 0, 0.7971, 0.25], ["Sn", "8f", 0, 0.3582, 0.0453]], "relaxed_in": "r²SCAN", "starting_structure": "a calculated one from the Materials Project"}, "values": {"mean_charges_e": {"Ca": 1.38, "Pd": -1.0, "Sn": -0.19}, "mean_basin_volumes_Å3": {"Ca": 14.6, "Pd": 23.3, "Sn": 27.5}}, "ground_state": {"method": "r²SCAN", "program": "our DFT code", "energy_above_hull_meV_per_atom": 0, "magnetic_order": "none"}, "run_times": {"this_property": ["Our DFT code, r²SCAN single point with Bader charges (8 atoms, 540 k-points): 16 s on 4 vCPUs (AMD EPYC)."]}}